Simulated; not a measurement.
{"material": "HfO2 with Ca on 3.12% of the cation sites and Nb on 6.25% of the cation sites, stress-free", "wanted": "its permittivity, stiffness and piezoelectric constants", "series": ["Fluorite oxides with 1 Ca on cation sites and 2 Nb on cation sites, in a cell of 32 formula units, stress-free: the host changes", "HfO2 with 1 X on cation sites and 2 Nb on cation sites, in a cell of 32 formula units, stress-free: the element X changes", "HfO2 with n Ca on cation sites and 2n Nb on cation sites, in a cell of 32 formula units, stress-free: the number n changes"], "method": "Plane-wave PAW DFT in our DFT code, at 0 K, in a neutral periodic cell of 32 formula units, Hf29Nb2CaO64, with a smooth cutoff centred at 570 eV (510 in HSE06). Structures were searched with the learned potential PET-MAD, and relaxed on the forces of r²SCAN+rVV10. The cations are in one fixed quasi-random arrangement. The search for the tetragonal phase leans against forms in which Hf and Zr lose their eighth bond, so such a form can lie lower. The cell's edges are relaxed and its angles held, but for the monoclinic one. Values in r²SCAN, PBEsol, LDA and HSE06 are each relaxed again in that functional, on its own lattice. Gaps are between the last filled and the first empty level on four k-points that include Γ, after a search for lower electronic states. Optical permittivities and Born charges are by perturbation theory, on k-points that our DFT code refines. The ions' harmonic response, the stiffness and the Berry phases are by finite differences on the k-point (¼, ¼, ¼), and in HSE06 on those four points.", "definitions": "Permittivities are relative and at fixed strain, stiffnesses are at fixed field, and piezoelectric constants are the proper ones. All are those of one domain, with no part from moving walls, hopping defects or a change of phase. Axes 1, 2 and 3 are x, y and z, which lie along or near each cell's a, b and c. In the polar phase a is the long axis, and c points along the polarisation as counted from the fluorite structure. The tetragonal phase has a cell like the fluorite's, and its fourfold axis is that of its largest shift, which is usually a. d33f is along c, with the plane across it clamped. A mean is a third of the trace. The effective polar frequency is that at which one vibration with all the Born charges' strength would give the ions' part of the permittivity. The shifts are means along axis 3, for a field or a strain along it, and linearity is tested only there. Coordinations are Hoppe's effective ones.", "known_errors": ["Mean errors of r²SCAN+rVV10 against measurements at room temperature, with marks that were set beforehand: monoclinic and polar fluorites' static permittivity, 17% on 4 values (mark 25%); bulk yttria-stabilised zirconia's static permittivity, 21% on 4 values (mark 20%) and 44% on 1 change with doping, which misses; doped tetragonal and cubic films' static permittivity, 41% on 6 values (mark 25%), which misses; yttria-stabilised zirconia's optical permittivity, 9% on 1 value (mark 10%).", "For HfO2 and its alloys alone, the sizes were off by these amounts: static permittivity −31 to +145% (8 values).", "For ZrO2 and its alloys alone, the sizes were off by these amounts: static permittivity −11 to +27% (6 values); optical permittivity +9% (1 value).", "Laboratories differ by up to about half on these permittivities. Stiffnesses, piezoelectric constants, strained films and uncompensated vacancies weren't checked against measurements.", "Against denser k-meshes, in one or two doped cells, the semilocal permittivities, stiffnesses and e33 moved by 0.2% at most, and the shears' e by under 2%, but the one k-point splits tetragonal HfO2's two equal principal values by up to 6%.", "In 16 polar cells VASP, along our DFT code's patterns of shifts, differed on average by 2.9% in the ions' part of ε33, 3.7% in e33 and 0.6% in C33.", "In 3 doped hafnias, the standard deviation between two or three quasi-random arrangements was 0 to 2% in the monoclinic phase's mean static permittivity, 1 to 5% in the polar one's, 18 to 39% in the tetragonal one's and 7 to 43% in e33.", "In 5 doped zirconias, the standard deviation between two or three quasi-random arrangements was 0 to 1% in the monoclinic phase's mean static permittivity, 1 to 10% in the polar one's, 2 to 7% in the tetragonal one's and 3 to 32% in e33."], "doubts": ["Some of these results are doubtful; see the notes after them."], "phases": {"polar orthorhombic (Pca2₁)": {"mean_static_permittivity": {"r²SCAN+rVV10": 22.0, "r²SCAN": 22.8, "PBEsol": 23.4, "LDA": 22.0, "HSE06": 22.1}, "static_permittivity_11_22_33": {"r²SCAN+rVV10": [19.7, 24.1, 22.2], "r²SCAN": [20.2, 25.2, 23.1], "PBEsol": [21.0, 26.1, 23.1], "LDA": [19.9, 24.6, 21.6], "HSE06": [19.4, 24.2, 22.6]}, "mean_optical_permittivity": {"r²SCAN+rVV10": 4.82, "r²SCAN": 4.8, "PBEsol": 5.24, "LDA": 5.26, "HSE06": 4.48}, "e33_C_per_m2": {"r²SCAN+rVV10": -1.37, "r²SCAN": -1.26, "PBEsol": -1.3, "LDA": -1.44, "HSE06": -1.28}, "e31_C_per_m2": {"r²SCAN+rVV10": -1.7, "r²SCAN": -2.03, "PBEsol": -1.66, "LDA": -1.34, "HSE06": -2.11}, "e32_C_per_m2": {"r²SCAN+rVV10": -1.49, "r²SCAN": -1.52, "PBEsol": -1.44, "LDA": -1.38, "HSE06": -1.49}, "e15_C_per_m2": {"r²SCAN+rVV10": -0.23, "r²SCAN": -0.3, "PBEsol": -0.22, "LDA": -0.15, "HSE06": -0.32}, "e24_C_per_m2": {"r²SCAN+rVV10": 0.69, "r²SCAN": 0.69, "PBEsol": 0.73, "LDA": 0.75, "HSE06": 0.61}, "d33_pm_per_V": {"r²SCAN+rVV10": -2.0, "r²SCAN": -1.4, "PBEsol": -1.9, "LDA": -2.5, "HSE06": -1.5}, "d31_pm_per_V": {"r²SCAN+rVV10": -3.0, "r²SCAN": -4.5, "PBEsol": -3.1, "LDA": -1.7, "HSE06": -4.9}, "d32_pm_per_V": {"r²SCAN+rVV10": -1.9, "r²SCAN": -1.8, "PBEsol": -1.9, "LDA": -1.9, "HSE06": -1.6}, "d15_pm_per_V": {"r²SCAN+rVV10": -2.4, "r²SCAN": -3.3, "PBEsol": -2.5, "LDA": -1.5, "HSE06": -3.6}, "d24_pm_per_V": {"r²SCAN+rVV10": 7.3, "r²SCAN": 7.4, "PBEsol": 8.4, "LDA": 8.0, "HSE06": 6.4}, "d33f_pm_per_V": {"r²SCAN+rVV10": -3.5, "r²SCAN": -3.18, "PBEsol": -3.46, "LDA": -3.71, "HSE06": -3.2}, "C11_C22_C33_GPa": {"r²SCAN+rVV10": [394, 405, 393], "r²SCAN": [366, 403, 396], "PBEsol": [376, 387, 377], "LDA": [417, 407, 390], "HSE06": [356, 408, 401]}, "C23_C13_C12_GPa": {"r²SCAN+rVV10": [131, 115, 152], "r²SCAN": [129, 105, 139], "PBEsol": [128, 114, 147], "LDA": [137, 132, 168], "HSE06": [129, 100, 134]}, "C44_C55_C66_GPa": {"r²SCAN+rVV10": [95, 96, 137], "r²SCAN": [93, 89, 132], "PBEsol": [88, 89, 129], "LDA": [93, 99, 140], "HSE06": [95, 87, 130]}, "Hill_bulk_and_shear_moduli_GPa": {"r²SCAN+rVV10": [221, 117], "r²SCAN": [212, 113], "PBEsol": [213, 109], "LDA": [231, 117], "HSE06": [209, 114]}, "gap_eV": {"r²SCAN+rVV10": 3.5, "r²SCAN": 3.5, "PBEsol": 3.09, "LDA": 3.11, "HSE06": 4.72}, "lattice_constants_A": {"r²SCAN+rVV10": [5.234, 5.017, 5.046], "r²SCAN": [5.251, 5.029, 5.063], "PBEsol": [5.231, 5.016, 5.044], "LDA": [5.184, 4.976, 4.999], "HSE06": [5.249, 5.032, 5.063]}, "what_explains_them_in_r²SCAN+rVV10": {"volume_per_cation_site_A3": 33.12, "density_g_per_cm3": 10.067, "by_element": {"Nb": {"coordination": 6.6, "bond_A": 2.048, "bader_charge_e": 2.88, "mean_born_charge_e": 6.17, "shift_against_O_pm_per_MV_per_cm": 0.7, "shift_against_O_pm_per_percent_of_strain": -0.96}, "Hf": {"coordination": 6.7, "bond_A": 2.13, "bader_charge_e": 2.73, "mean_born_charge_e": 5.23, "shift_against_O_pm_per_MV_per_cm": 0.7, "shift_against_O_pm_per_percent_of_strain": -1.01}, "Ca": {"coordination": 6.8, "bond_A": 2.291, "bader_charge_e": 1.58, "mean_born_charge_e": 2.57, "shift_against_O_pm_per_MV_per_cm": 0.69, "shift_against_O_pm_per_percent_of_strain": -1.48}, "O": {"coordination": 3.4, "bond_A": 2.125, "bader_charge_e": -1.35, "mean_born_charge_e": -2.6}}, "largest_shear_stress_that_the_held_shape_leaves_GPa": 0.3, "anions'_mean_polar_shift_A": 0.288, "effective_polar_frequency_per_cm": 307, "ions'_part_of_the_permittivity_33": {"linear": 17.5, "between fields of ±1 MV/cm": 17.5}, "with_the_ions_clamped": {"e33_C_per_m2": 0.62, "C33_GPa": 449}, "ions'_part_of_e33_C_per_m2": {"linear": -2.0, "between strains of ±0.5%": -2.0}}}, "tetragonal (P4₂/nmc)": {"mean_static_permittivity": {"r²SCAN+rVV10": 28.5, "r²SCAN": 29.8, "PBEsol": 30.6, "LDA": 29.2, "HSE06": 28.8}, "static_permittivity's_principal_values": {"r²SCAN+rVV10": [22.4, 30.5, 32.7], "r²SCAN": [22.3, 32.5, 34.6], "PBEsol": [24.3, 32.7, 34.9], "LDA": [23.7, 31.2, 32.8], "HSE06": [21.6, 31.1, 33.8]}, "mean_optical_permittivity": {"r²SCAN+rVV10": 4.84, "r²SCAN": 4.81, "PBEsol": 5.26, "LDA": 5.29, "HSE06": 4.5}, "Hill_bulk_and_shear_moduli_GPa": {"r²SCAN+rVV10": [234, 79]}, "gap_eV": {"r²SCAN+rVV10": 3.72, "r²SCAN": 3.74, "PBEsol": 3.29, "LDA": 3.3, "HSE06": 4.96}, "lattice_constants_A": {"r²SCAN+rVV10": [5.139, 5.08, 5.073], "r²SCAN": [5.163, 5.089, 5.083], "PBEsol": [5.134, 5.078, 5.07], "LDA": [5.082, 5.037, 5.029], "HSE06": [5.16, 5.088, 5.08]}, "share_of_Hf_and_Zr_with_eight_bonds_of_those_that_vacancies_allow": {"r²SCAN+rVV10": 0.34, "r²SCAN": 0.34, "PBEsol": 0.34, "LDA": 0.38, "HSE06": 0.34}, "what_explains_them_in_r²SCAN+rVV10": {"volume_per_cation_site_A3": 33.11, "density_g_per_cm3": 10.071, "by_element": {"Nb": {"coordination": 5.4, "bond_A": 1.967, "bader_charge_e": 2.87, "mean_born_charge_e": 6.27, "shift_against_O_pm_per_MV_per_cm": 1.28}, "Hf": {"coordination": 6.8, "bond_A": 2.139, "bader_charge_e": 2.74, "mean_born_charge_e": 5.28, "shift_against_O_pm_per_MV_per_cm": 1.04}, "Ca": {"coordination": 7.9, "bond_A": 2.356, "bader_charge_e": 1.59, "mean_born_charge_e": 2.51, "shift_against_O_pm_per_MV_per_cm": 1.03}, "O": {"coordination": 3.3, "bond_A": 2.131, "bader_charge_e": -1.36, "mean_born_charge_e": -2.63}}, "largest_shear_stress_that_the_held_shape_leaves_GPa": 1.0, "anions'_mean_tetragonal_shift_along_a_b_c_A": [0.24, 0.12, 0.01], "effective_polar_frequency_per_cm": 262, "ions'_part_of_the_permittivity_33": {"linear": 27.2, "between fields of ±1 MV/cm": 27.4}}}, "monoclinic (P2₁/c)": {"mean_static_permittivity": {"r²SCAN+rVV10": 18.2, "r²SCAN": 18.6, "PBEsol": 19.2, "LDA": 18.3, "HSE06": 18.0}, "static_permittivity's_principal_values": {"r²SCAN+rVV10": [14.7, 19.2, 20.9], "r²SCAN": [15.1, 19.5, 21.4], "PBEsol": [15.5, 20.0, 22.2], "LDA": [14.7, 19.1, 21.1], "HSE06": [14.8, 18.6, 20.5]}, "mean_optical_permittivity": {"r²SCAN+rVV10": 4.68, "r²SCAN": 4.64, "PBEsol": 5.06, "LDA": 5.09, "HSE06": 4.33}, "Hill_bulk_and_shear_moduli_GPa": {"r²SCAN+rVV10": [184, 101]}, "gap_eV": {"r²SCAN+rVV10": 3.48, "r²SCAN": 3.43, "PBEsol": 3.03, "LDA": 3.08, "HSE06": 4.6}, "lattice_constants_A": {"r²SCAN+rVV10": [5.257, 5.088, 5.186], "r²SCAN": [5.294, 5.113, 5.183], "PBEsol": [5.272, 5.097, 5.175], "LDA": [5.212, 5.047, 5.142], "HSE06": [5.302, 5.125, 5.174]}, "what_explains_them_in_r²SCAN+rVV10": {"angles_deg": [90.0, 90.0, 99.2], "volume_per_cation_site_A3": 34.23, "density_g_per_cm3": 9.742, "by_element": {"Nb": {"coordination": 6.6, "bond_A": 2.046, "bader_charge_e": 2.88, "mean_born_charge_e": 6.16, "shift_against_O_pm_per_MV_per_cm": 0.6}, "Hf": {"coordination": 6.7, "bond_A": 2.125, "bader_charge_e": 2.72, "mean_born_charge_e": 5.17, "shift_against_O_pm_per_MV_per_cm": 0.51}, "Ca": {"coordination": 6.8, "bond_A": 2.282, "bader_charge_e": 1.57, "mean_born_charge_e": 2.53, "shift_against_O_pm_per_MV_per_cm": 0.41}, "O": {"coordination": 3.4, "bond_A": 2.122, "bader_charge_e": -1.35, "mean_born_charge_e": -2.57}}, "largest_shear_stress_that_the_held_shape_leaves_GPa": 0.5, "effective_polar_frequency_per_cm": 341, "ions'_part_of_the_permittivity_33": {"linear": 14.4, "between fields of ±1 MV/cm": 14.4}}}}, "changes": {"from": "HfO2, stress-free", "the polar phase's mean static permittivity": {"r²SCAN+rVV10": 1.1, "r²SCAN": 1.2, "PBEsol": 1.1, "LDA": 0.9, "HSE06": 1.3, "methods_agree_on_the_sign": "yes"}, "the polar phase's e33, in C/m²": {"r²SCAN+rVV10": 0.03, "r²SCAN": 0.01, "PBEsol": 0.04, "LDA": 0.03, "HSE06": 0.02, "methods_agree_on_the_sign": "too close to tell"}, "the polar phase's d33 with its plane clamped, in pm/V": {"r²SCAN+rVV10": -0.08, "r²SCAN": -0.08, "PBEsol": -0.04, "LDA": -0.07, "HSE06": -0.09, "methods_agree_on_the_sign": "too close to tell"}, "the tetragonal phase's mean static permittivity": {"r²SCAN+rVV10": -51.1, "r²SCAN": -92.3, "PBEsol": -54.8, "LDA": -27.0, "HSE06": -52.5, "methods_agree_on_the_sign": "yes"}, "the monoclinic phase's mean static permittivity": {"r²SCAN+rVV10": 0.9, "r²SCAN": 1.0, "PBEsol": 1.0, "LDA": 0.8, "HSE06": 1.0, "methods_agree_on_the_sign": "yes"}}, "r²SCAN+rVV10_structure_of_the_polar_phase": {"cell_A": [[10.468, 0.0, 0.0], [0.0, 10.033, 0.0], [0.0, 0.0, 10.092]], "fractional_positions": {"Nb": "0.9829 0.9920 0.9996; 0.4844 0.4882 0.5037", "Hf": "0.9840 0.9903 0.4997; 0.0155 0.7578 0.7511; 0.0193 0.7564 0.2485; 0.9826 0.4909 0.9985; 0.9819 0.4899 0.5006; 0.0143 0.2613 0.7513; 0.0140 0.2606 0.2521; 0.7648 0.9897 0.7490; 0.7663 0.9927 0.2487; 0.7315 0.7567 0.9969; 0.7359 0.7579 0.4959; 0.7679 0.4928 0.2507; 0.7352 0.2622 0.9964; 0.7343 0.2591 0.5028; 0.4837 0.9929 0.0024; 0.4844 0.9890 0.5001; 0.5156 0.7613 0.7549; 0.5167 0.7574 0.2501; 0.4851 0.4902 0.9993; 0.5167 0.2576 0.7495; 0.5181 0.2588 0.2497; 0.2660 0.9929 0.7497; 0.2672 0.9915 0.2509; 0.2348 0.7580 0.0012; 0.2340 0.7587 0.5010; 0.2649 0.4931 0.7504; 0.2669 0.4896 0.2504; 0.2360 0.2594 0.9971; 0.2317 0.2573 0.5000", "Ca": "0.7634 0.4937 0.7480", "O": "0.8668 0.8591 0.8773; 0.8833 0.8525 0.6241; 0.8673 0.8535 0.3712; 0.8913 0.8621 0.1211; 0.9423 0.5960 0.8286; 0.8191 0.5903 0.5466; 0.9401 0.5854 0.3118; 0.8169 0.5913 0.0707; 0.8788 0.3439 0.8815; 0.8854 0.3472 0.6193; 0.8666 0.3534 0.3735; 0.8824 0.3539 0.1268; 0.9380 0.0835 0.8227; 0.8161 0.0861 0.5677; 0.9346 0.0885 0.3175; 0.8188 0.0860 0.0623; 0.6150 0.9057 0.8754; 0.6317 0.8881 0.6247; 0.6174 0.8964 0.3738; 0.6348 0.8933 0.1252; 0.6775 0.6758 0.8239; 0.5624 0.6502 0.5635; 0.6853 0.6640 0.3136; 0.5636 0.6605 0.0698; 0.6093 0.3841 0.8807; 0.6186 0.3927 0.6156; 0.6140 0.3986 0.3762; 0.6349 0.3961 0.1266; 0.6880 0.1626 0.8134; 0.5686 0.1548 0.5704; 0.6861 0.1625 0.3188; 0.5698 0.1585 0.0723; 0.3666 0.8568 0.8758; 0.3822 0.8531 0.6242; 0.3679 0.8537 0.3749; 0.3827 0.8553 0.1257; 0.4341 0.5884 0.8183; 0.3203 0.5844 0.5632; 0.4378 0.5851 0.3245; 0.3164 0.5887 0.0714; 0.3640 0.3555 0.8731; 0.3832 0.3576 0.6227; 0.3689 0.3553 0.3773; 0.3848 0.3543 0.1247; 0.4322 0.0914 0.8218; 0.3180 0.0903 0.5706; 0.4341 0.0896 0.3195; 0.3150 0.0910 0.0705; 0.1124 0.8979 0.8794; 0.1338 0.8958 0.6257; 0.1186 0.8934 0.3752; 0.1323 0.8987 0.1230; 0.1899 0.6670 0.8167; 0.0702 0.6580 0.5713; 0.1877 0.6608 0.3184; 0.0705 0.6597 0.0709; 0.1205 0.3986 0.8747; 0.1335 0.3931 0.6258; 0.1176 0.3945 0.3749; 0.1340 0.3877 0.1251; 0.1835 0.1613 0.8183; 0.0673 0.1576 0.5679; 0.1834 0.1608 0.3176; 0.0613 0.1514 0.0635"}}, "notes_on_the_results": {"doubts": ["In every method the tetragonal cell has distorted with the cell's own period, and only 34 to 38% of the Hf and Zr that could have eight bonds keep them. That can halve its permittivity."]}, "run_times": ["one phase's search with PET-MAD, and its r²SCAN+rVV10 relaxations in our DFT code, 6 runs (96 atoms): 142 to 825 s each on 8 vCPUs (AMD EPYC, Intel Xeon).", "r²SCAN+rVV10 relaxations and responses to fields and strains, for 3 phases, in our DFT code (96 atoms): 5,189 s on 16 vCPUs (AMD EPYC).", "the phases relaxed again in r²SCAN, in our DFT code, with steps from PET-MAD (96 atoms): 160 s on 8 vCPUs (Intel Xeon).", "r²SCAN relaxations and responses to fields and strains, for 3 phases, in our DFT code (96 atoms): 2,611 s on 16 vCPUs (Intel Xeon).", "the phases relaxed again in PBEsol, in our DFT code, with steps from PET-MAD (96 atoms): 153 s on 8 vCPUs (Intel Xeon).", "PBEsol relaxations and responses to fields and strains, for 3 phases, in our DFT code (96 atoms): 1,707 s on 16 vCPUs (Intel Xeon).", "the phases relaxed again in LDA, in our DFT code, with steps from PET-MAD (96 atoms): 185 s on 8 vCPUs (Intel Xeon).", "LDA relaxations and responses to fields and strains, for 3 phases, in our DFT code (96 atoms): 3,132 s on 16 vCPUs (Intel Xeon).", "HSE06 relaxations and responses to fields and strains, for 3 phases, in our DFT code (96 atoms): 21,034 s on 16 vCPUs (AMD EPYC)."]}